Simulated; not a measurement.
{"fragment": "SiH3SiHSiH3", "formula": "Si3H7", "face": "NbSi₂(10-12)", "about": "Part of a network of reactions for the thermal atomic layer deposition of NbSi2 on itself. The slab was cut from the crystal at rev-vdW-DF2's lattice (a = 4.810, c = 6.607 Å), and is 7.6 Å thick, with its lowest 52% of atoms held and Si outermost. In rev-vdW-DF2 it had the lowest surface energy, by only 1 to 3%, of 24 endings of 6 low-index faces that aren't polar, each in its smallest cell, at chemical potentials midway between those of the film's equilibria with its two neighbouring solids. In rev-vdW-DF2's tests of this slab with Cl, CO and an adatom, a finer k-mesh than the energies' moved an energy of adsorption by up to 0.006 eV (0.5%), a wider cell (where the site was the same) by 0.01 eV (1.0%), and more held layers by 0.03 eV (2.5%), where the percentages are of those energies' mean size.", "method": "Plane-wave PAW DFT. rev-vdW-DF2 made the structures and vibrations, from starts that learned potentials proposed, and r²SCAN+rVV10, optB88-vdW and RPBE are single points on those structures. optB88-vdW is close kin to rev-vdW-DF2, so their agreement shows little, and RPBE has no dispersion, so it binds large fragments too weakly. A star marks what is adsorbed. Each fragment is alone in its cell on a clean face, where a film that grows is crowded and rough. Energies are electronic, with no zero-point energy unless they say so. The slab is Nb27Si60, with its lowest 45 atoms held, in a cell of 1.53 nm² by 25 Å, with a dipole correction. Its k-mesh is 2×2 shifted for structures and 3×3 shifted for energies, which are extrapolated from a Gaussian smearing of 0.2 eV. Each energy had a search for lower electronic states. rev-vdW-DF2's also tested for a magnet, and the other methods have spin only where it found one. Free molecules and solids were relaxed in rev-vdW-DF2 too, in cells and meshes of their own, and each method has one cutoff for them and the slab. Atoms count as bonded within 1.22 times the sum of their covalent radii plus 0.1 Å, and hollows of different stacking aren't told apart. Wavenumbers are with the slab held still, so by the reduced mass the stretch of a bond to one of its atoms is too low, by up to about half where that atom is much the lighter.", "search": "The learned potential PET-MAD relaxed 112 starts, which were made by docking it at random sites. It then tried 64 changes to the lowest. Another learned potential relaxed 144 more starts. DFT relaxed 5 of the proposed structures.", "known_errors": ["Against 9 binding energies of H, O and small molecules on Ru, Rh and Ir, derived from measurements, the mean absolute error was 0.33 eV (29% of the mean size) in rev-vdW-DF2, 0.49 (43%) in r²SCAN+rVV10, 0.33 (29%) in optB88-vdW and 0.29 (25%) in RPBE. In rev-vdW-DF2, all of them were too strong. RPBE's error is mostly that of NH₃ and two alkanes, which it binds too weakly or not at all. In rev-vdW-DF2, 7 differences between them of over 0.2 eV (0.61 on average) were 25% off, and 100% had the right sign. So rev-vdW-DF2 missed our pass mark (0.2 eV and 25%, with differences under 50% off and 85% right in sign). Trends between faces are barely tested. No measured case had a halogen, a precursor or a large ligand, or was on Mo or a compound.", "A random 75 early fragments were searched again, about three times as hard and from another seed. In rev-vdW-DF2 that found a state over 0.1 eV lower (3% of a mean formation energy) in 6 of them, by at most 0.8 eV. The larger ones among them had had about 50 to 65 starts on PET-MAD, where later ones have 112."], "first_starts_that_became_something_else_on_PET-MAD": {"SiH3SiH* + SiH3*": 7, "SiH3SiSiH3* + H*": 2, "SiH3Si* + SiH3* + H*": 1, "SiH3SiHSiH2* + H*": 1}, "formation_energy_eV": {"reaction": "3 SiH4(g) → SiH3SiHSiH3* + 2.5 H2(g)", "rev-vdW-DF2": -1.65, "r²SCAN+rVV10": -1.71, "optB88-vdW": -1.25, "RPBE": -0.55, "range": "1.16 eV, 90% of their mean size (0.46 eV without RPBE)", "signs": "agree"}, "in_rev-vdW-DF2": {"bonded": "Si to 1 Nb and 2 Si; H to 1 Nb (×3); Si to 2 Nb and 2 Si", "bonds_to_the_slab_Å": {"Si5–Si(s)": [2.31, 2.46], "Si5–Nb(s)": [2.62], "H6–Nb(s)": [1.91], "Si7–Nb(s)": [2.62, 2.67], "Si7–Si(s)": [2.74, 2.77], "H9–Nb(s)": [1.9], "H10–Nb(s)": [1.91]}, "own_bonds_Å": {"Si1–H2": 1.49, "Si1–H3": 1.49, "Si1–H4": 1.49, "Si1–Si5": 2.33, "Si5–H6": 1.77, "Si5–Si7": 2.57, "Si7–H8": 1.5, "Si7–H9": 1.73, "Si7–H10": 1.74}, "bader_charge_e": -0.69, "bader_charges_e": {"Si1": 2.13, "Si5": -0.01, "Si7": 1.21}, "work_function_eV": {"clean": 4.98, "with_it": 4.59}, "d_band_centre_of_the_bonded_atoms_when_clean_eV": 0.62, "largest_move_of_a_slab_atom_Å": 0.18, "wavenumbers_cm-1": "45 67 90 148 176 188 242 261 275 428 457 491 493 504 510 589 634 764 829 908 910 966 1040 1397 1433 1451 2082 2150 2164 2176", "poses_and_their_eV_above_it_on_the_structures_mesh": [["Si to 1 Nb and 2 Si; H to 1 Nb (×3); Si to 2 Nb and 2 Si", 0.0], ["Si to 2 Nb; H to 1 Nb (×2); Si to 1 Nb and 2 Si; Si to 1 Nb and 1 Si", 0.05]], "structure_Å": "Si1 0.00 0.00 3.39; H2 0.10 -1.38 3.95; H3 0.79 0.95 4.22; H4 -1.43 0.41 3.34; Si5 0.82 0.01 1.21; H6 -0.44 -1.09 0.65; Si7 3.16 1.06 1.04; H8 3.22 1.29 2.52; H9 4.70 0.28 1.19; H10 3.26 2.78 0.82; Nb(s) 0.12 -0.88 -1.16; Si(s) 0.89 1.72 -0.35; Si(s) 2.45 -1.43 0.04; Nb(s) 3.38 2.67 -1.07; Nb(s) 4.75 -0.16 -0.66"}, "doubts": ["Some of these results are doubtful; see the notes after them."], "notes_on_the_results": {"doubts": ["In DFT 2 of its 5 starts didn't stay whole, and the lowest of those became SiH3SiHSiH2* + H*, so this minimum may be a high and short-lived one, whose energy is no guide to how strongly the face binds it."]}, "run_times": ["a search for a fragment's poses with the learned potential PET-MAD (97 atoms): 705 s on 16 vCPUs (AMD EPYC).", "relaxations with a learned potential, and not DFT (97 atoms): 13 s on one shared H100.", "rev-vdW-DF2 relaxation of a slab, 6 runs (87 to 97 atoms): 33 to 253 s each on 16 vCPUs (AMD EPYC, Intel Xeon).", "rev-vdW-DF2 single point on a slab, with a search for lower electronic states, 4 runs (87 to 97 atoms): 16 to 311 s each on 16 vCPUs (AMD EPYC).", "r²SCAN+rVV10 single point on a slab, with a search for lower electronic states, 2 runs (87 to 97 atoms): 89 to 208 s each on 16 vCPUs (AMD EPYC).", "optB88-vdW single point on a slab, with a search for lower electronic states, 2 runs (87 to 97 atoms): 48 to 89 s each on 16 vCPUs (AMD EPYC).", "RPBE single point on a slab, with a search for lower electronic states, 2 runs (87 to 97 atoms): 24 to 45 s each on 16 vCPUs (AMD EPYC).", "rev-vdW-DF2 force constants of an adsorbate by finite differences in the DFT code, 2 runs (97 atoms): 478 to 495 s each on 16 vCPUs (AMD EPYC, Intel Xeon)."]}